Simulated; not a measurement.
{"formula": "CuAu3Ga2", "space_group": "Pmmn", "property": "Mössbauer parameters", "of": {"nucleus": "197Au"}, "method": {"name": "r²SCAN", "program": "dft", "known_error": "Those of linear gold(I) were 11 to 38% too small, and those of square-planar gold(III) up to 1.9 mm/s off, most of all where the measured one is near zero."}, "notes": ["Spin–orbit coupling is left out, which can move the gradients at and beside Au. In our tests it moved some heavy elements' by next to nothing, and Bi's in Bi₂Se₃ by over half.", "The line was fitted to shifts from −1.47 to +2.45 mm/s, so one outside that range may be further off."], "structure": {"origin_choice": 2, "cell": {"a": 3.466, "b": 10.638, "c": 5.321}, "sites": [["Cu", "2a", 0.25, 0.25, 0.1321], ["Au", "2a", 0.25, 0.25, 0.6341], ["Au", "4e", 0.25, 0.5807, 0.6677], ["Ga", "4e", 0.25, 0.5955, 0.1475]], "relaxed_in": "r²SCAN", "starting_structure": "a calculated one from the Alexandria database"}, "values": {"sites": {"Au1": {"isomer_shift_mm_per_s": null, "quadrupole_splitting_mm_per_s": -1.89, "Vzz_1e21_V_per_m2": -17.9, "asymmetry": 0.01, "Vzz_axis": "along c (towards a neighbouring Cu)"}, "Au2": {"isomer_shift_mm_per_s": null, "quadrupole_splitting_mm_per_s": -1.03, "Vzz_1e21_V_per_m2": -9.67, "asymmetry": 0.08, "Vzz_axis": "along c (towards a neighbouring Ga)"}}}, "ground_state": {"method": "r²SCAN", "program": "dft", "energy_above_hull_meV_per_atom": 48, "magnetic_order": "none"}, "notes_on_the_results": {"notes": ["The parameters are for atoms at rest. Velocities are for the γ ray of 77.3 keV. The splitting has the sign of eQVzz, for the ground level's tabulated quadrupole moment Q of +547 mb (Stone, IAEA, INDC(NDS)-0833, 2021). A site's number counts its element's sites in the structure's order.", "At Au1 the isomer shift comes out as +2.55 mm/s.", "At Au2 the isomer shift comes out as +2.15 mm/s.", "By Löwdin's projections in the DFT code, Au1's d orbitals hold 9.63 electrons, and dxy + dx²−y² − (dxz + dyz)/2 − dz² is −0.02, with z along the axis of Vzz; Au2's d orbitals hold 9.66 electrons, and dxy + dx²−y² − (dxz + dyz)/2 − dz² is +0.05, with z along the axis of Vzz. These counts move charge from anions to cations, so they compare only between sites with like neighbours, and to about 0.03 electron. A positive imbalance makes Vzz more positive, but uneven p orbitals, which aren't counted, often outweigh it.", "The isomer shift is against a source in Pt, from the density at the nucleus by a straight line that is fitted to the measured shifts of 12 sites. It misses those by nearly a fifth of their range, so the shift isn't given as a value."]}, "run_times": {"this_property": ["r²SCAN single point with electric field gradients (12 atoms, 1,000 k-points): 67 s on 4 vCPUs (Intel Xeon).", "r²SCAN single point with electric field gradients on a coarser k-mesh as a check (12 atoms, 448 k-points): 36 s on 4 vCPUs (Intel Xeon).", "r²SCAN single point (12 atoms, 448 k-points): 48 s on 4 vCPUs (AMD EPYC).", "Together these used 10 vCPU-minutes."]}}